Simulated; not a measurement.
{"formula": "NbSbO4", "space_group": "Pnna", "property": "Seebeck coefficient against doping and temperature", "of": {"carriers": "holes"}, "method": {"name": "Boltzmann equation at a constant relaxation time, on r²SCAN's bands with spin–orbit coupling", "program": "The DFT code and BoltzTraP2 26.3.1", "known_error": "In our only tests with gaps over 1 eV in r²SCAN, on three oxides and TiCoSb, whose gaps reach 2.2 eV, it fell short of all 14 measured coefficients, typically by a third. Our checks add no k-points between the lines that a note describes, so a value can occasionally be off by several times what they show, above all where many bands cross near an edge, as in a supercell."}, "notes": ["Each mass is that of one parabolic band with as many holes and the same conductivity or Seebeck coefficient.", "The values without an axis are for grains of all orientations side by side.", "While one sign of carrier conducts, the coefficient depends on how the relaxation time changes with energy, and not on its length. The second set of values has scattering in proportion to the density of states, which in doped crystals missed measurements by more, nearly always falling short, and sometimes had the wrong sign.", "Doping only moves the Fermi level in the static crystal's bands, which is crude at 10²¹ per cm³. Phonon drag and polarons are left out, and whether the crystal can be so doped or so heated isn't calculated.", "The remaining notes are on the crystal's structure and ground state.", "The gap in r²SCAN is typically 20 to 30% too narrow, by our tests."], "caution": "Some of these results are doubtful; see the notes after them.", "values": {"net_doping_per_cm3": [1e+18, 1e+19, 1e+20, 1e+21], "seebeck_coefficient_microvolt_per_K": {"300 K": [686, 488, 290, 100], "600 K": [748, 549, 351, 153], "900 K": [778, 580, 381, 182]}, "seebeck_coefficient_with_scattering_by_density_of_states_microvolt_per_K": {"300 K": [676, 477, 280, 87], "600 K": [730, 532, 333, 133], "900 K": [757, 559, 360, 160]}, "seebeck_coefficient_by_axis_microvolt_per_K": {"a": {"300 K": [688, 490, 292, 101], "600 K": [751, 552, 354, 157], "900 K": [783, 585, 386, 187]}, "b": {"300 K": [null, null, null, null], "600 K": [null, null, null, null], "900 K": [null, null, null, null]}, "c": {"300 K": [683, 484, 288, 108], "600 K": [755, 557, 359, 162], "900 K": [785, 587, 388, 188]}}, "conductivity_over_relaxation_time_1e18_per_ohm_m_s": {"300 K": [0.0096, 0.096, 0.97, 11], "600 K": [0.01, 0.1, 1.0, 11], "900 K": [0.01, 0.1, 1.0, 10]}, "conductivity_over_relaxation_time_by_axis_1e18_per_ohm_m_s": {"a": {"300 K": [0.013, 0.13, 1.3, 15], "600 K": [0.014, 0.14, 1.4, 15], "900 K": [0.014, 0.14, 1.4, 14]}, "b": {"300 K": [null, null, null, null], "600 K": [null, null, null, null], "900 K": [null, null, null, null]}, "c": {"300 K": [0.0065, 0.065, 0.65, 7.2], "600 K": [0.0071, 0.071, 0.72, 7.6], "900 K": [0.0072, 0.072, 0.73, 7.4]}}, "fermi_level_below_the_valence_band_top_eV": {"300 K": [-0.14, -0.08, -0.02, 0.08], "600 K": [-0.33, -0.21, -0.09, 0.06], "900 K": [-0.54, -0.36, -0.18, 0.03]}, "conductivity_mass_in_electron_masses": {"300 K": [2.9, 2.9, 2.9, 2.6], "600 K": [2.7, 2.7, 2.7, 2.7], "900 K": [2.8, 2.8, 2.8, 2.8]}, "seebeck_mass_in_electron_masses": {"300 K": [4.5, 4.4, 4.4, 3.6], "600 K": [3.6, 3.6, 3.5, 3.1], "900 K": [3.0, 3.0, 3.0, 2.7]}, "highest_power_factor_over_relaxation_time_1e10_W_per_m_K2_s": {"300 K": 12, "600 K": 25, "900 K": 33}, "doping_at_that_power_factor_per_cm3": {"300 K": 5e+20, "600 K": 9e+20, "900 K": 1e+21}, "seebeck_coefficient_at_that_power_factor_microvolt_per_K": {"300 K": 154, "600 K": 166, "900 K": 182}, "gap_of_these_bands_eV": 2.81}, "structure": {"cell": {"a": 5.585, "b": 11.889, "c": 4.994}, "sites": [["Nb", "4d", 0.1358, 0.25, 0.25], ["Sb", "4c", 0.25, 0, 0.6929], ["O", "8e", 0.0792, 0.0949, 0.4175], ["O", "8e", 0.1537, 0.6991, 0.5078]], "relaxed_in": "r²SCAN", "starting_structure": "a calculated one from the Materials Project"}, "ground_state": {"method": "r²SCAN", "program": "dft", "energy_above_hull_meV_per_atom": 0, "magnetic_order": "none"}, "notes_on_the_results": {"notes": ["The bands have a gap of 2.81 eV, against a gap of 2.82 eV without spin–orbit coupling.", "Within 0.3 eV of their top, the valence bands have maxima at a point near k = (0, 0, 0.17) (2 valleys) and at the zone-boundary point k = (0, 0.5, 0) (one valley, 0.07 eV lower). Here k is in the reciprocal axes of the conventional cell. Valleys with a barrier of under 15 meV between them count as one. Where two bands cross, the interpolation can make the crossing look like a valley.", "The sums count the calculated bands' states within 1.2 eV of the band edges, with BoltzTraP2's limit on the Fermi function's argument (fd._FD_XMAX) set to 60. For the second set, our script finds the mean squared velocity at each energy in bins of 0.005 meV, on up to eight randomly shifted k-meshes.", "BoltzTraP2 interpolated the bands from 720 k-points that symmetry leaves distinct, and misses further points near the edges by about 1 meV. The crystal's lattice planes lie up to 11.9 Å apart, so each k-point near a band edge was put on a line of 16 across the zone, at right angles to those planes. As a check, the sums were repeated with lines of half as many, and with a Fourier series that is smoother from one line to the next, each time with other random shifts. That changes the given tables of Seebeck coefficients and conductivities by 3% or less, with a coefficient's size taken as at least 86 μV/K and at most 500. Any that it changes by over 5%, or doesn't give, is null, as is an axis's coefficient wherever its conductivity is. So is any mass or power factor that rests on one, or itself changes by over 10%, or whose best doping isn't settled.", "The highest power factor is sought among the dopings of 10¹⁷ to 10²¹ per cm³ that give the coefficient the carriers' own sign, and leave the Fermi level within 0.5 eV of the gap. At 900 K it is still rising at one of those limits."]}, "run_times": {"this_property": ["r²SCAN+SOC single point with band energies, 3 runs (24 atoms, 24 k-points): from 19 s (bands at 14 k-points) to 2.0 min (bands at 159 k-points) on 16 vCPUs (AMD EPYC), summing to 2.8 min.", "r²SCAN+SOC single point with band energies, 4 runs (24 atoms, 24 k-points, bands at 140 k-points): 81 s to 3.7 min each on 16 vCPUs (Intel Xeon), summing to 11 min.", "BoltzTraP2, band interpolation and Boltzmann transport, 3 runs (24 atoms, 17 bands): from 22 s (395 irreducible k-points) to 26 s (720 irreducible k-points) on 4 vCPUs (AMD EPYC), summing to 74 s.", "BoltzTraP2, band interpolation and search for valleys (24 atoms, 17 bands, 166 irreducible k-points): 2 s on 4 vCPUs (Intel Xeon).", "Together these used 3.7 vCPU-hours."]}}